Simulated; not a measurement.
{"formula": "Ba3Ca2Si2N6", "space_group": "C2/c", "property": "point defect", "of": {"defect": "interstitial H"}, "method": {"name": "r²SCAN supercell at one k-point, searched from several starting structures in PBEsol, relaxed in VASP, given its energies by single points in our DFT code, corrected for its size, and set against HSE06's band edges", "program": "VASP 6.6.1 for the supercells' structures, with our DFT code for their energies, our DFT code for the band edges and the permittivity, and pydefect 0.10.1 for the correction", "known_error": "Hydrogen's levels were 0.07 eV from measured ones on average in eight semiconductors; formation energies were 0.5 eV off for Schottky and Frenkel pairs, nearly all in halides, and a like calculation of neutral oxygen vacancies was 0.8 eV off. All those tests but the oxygen vacancies' had VASP's energies for the supercells, and not our DFT code's. The cells weren't relaxed again in our DFT code, which would usually change the energies only slightly."}, "notes": ["Charges from +1 to −1 were calculated, in a supercell of 78 atoms whose images lie 10.1 Å apart. There, at one mean-value k-point, away from Γ, VASP relaxed eleven defect structures with PBEsol, and then, with r²SCAN, the best at each charge that the defect held. A relaxation stops, often at its first step in the second functional, once it is predicted to gain under 4 meV more in the first or 8 meV in the second, and that gain is counted. One that runs out of steps may have up to 50 meV left. The size correction (after Kumagai and Oba) uses a static permittivity of 16.4 to 19.9 by axis.", "Only its likeliest places were calculated, so a lower one may have been missed. Only the nearest neighbours are listed, so longer bonds may be left out. HSE06 often makes so wide a gap too narrow, by a few tenths of an eV or, in the widest, by over 2 eV, so levels may lie further from one edge or both than is given, and one just inside the true gap may be missed. The edges' error also passes into the formation energies of charged states, and of those with a shallow or localised carrier.", "The remaining notes are on the crystal's structure and ground state.", "The gap in r²SCAN is typically 20 to 30% too narrow, by our tests."], "caution": "Some of these results are doubtful; see the notes after them.", "structure": {"cell": {"a": 10.06, "b": 6.833, "c": 13.288, "beta": 101.51}, "sites": [["Ba", "4e", 0, 0.0964, 0.25], ["Ba", "8f", 0.0599, 0.2373, 0.9923], ["Ca", "8f", 0.152, 0.4406, 0.7174], ["Si", "8f", 0.221, 0.3511, 0.4205], ["N", "8f", 0.0637, 0.4535, 0.3707], ["N", "8f", 0.1671, 0.1036, 0.6613], ["N", "8f", 0.2126, 0.0908, 0.4461]], "relaxed_in": "r²SCAN", "starting_structure": "a calculated one from the Materials Project"}, "values": {"host_band_gap_eV": 2.63, "stable_charges": [1, -1], "further_charges_may_be_stable": true, "transition_levels": [{"charges": "+1/-1", "above_valence_band_eV": 1.51, "below_conduction_band_eV": 1.12}], "formation_energy_with_fermi_level_at_valence_band_top_eV": {"+1": -0.63, "-1": 2.38}, "formation_energy_with_fermi_level_in_mid_gap_eV": 0.68, "growth_for_these_energies": {"favours_the_defect": "most", "chemical_potentials_from_elements_at_0_K_eV": {"H": -0.71}, "in_equilibrium_with": ["H₂ gas at 1000 K and 1 bar"]}}, "ground_state": {"method": "r²SCAN", "program": "our DFT code", "energy_above_hull_meV_per_atom": 0, "magnetic_order": "none"}, "notes_on_the_results": {"notes": ["Aligned by the mean electrostatic potential, HSE06's valence-band top lies 0.53 eV below r²SCAN's, and its conduction-band bottom 0.14 eV above r²SCAN's, whose gap is 1.97 eV with the supercell's settings. Unless it is said below, a deep level stays put while those edges move, so its depth changes by that edge's shift.", "The formation energies and levels are from single points in our DFT code with r²SCAN, at the same k-point, on the structures that VASP relaxed: the perfect cell's and the defect's at charges of +1, 0 and −1. The elements' energies are our DFT code's too, as the chemical potentials are. The structures, the spins, the orbitals that decide which states count and the trapped electron's binding are VASP's. So are r²SCAN's own gap and band edges above.", "The level (+1/−1) is where those two charges cross, but the charge 0 may be stable between them, since the search for a trapped electron found only one that has at most a quarter of its orbital on any one atom, and whose depth this method can't give. The charge of −1 may not be stable at all, since the state at a charge of 0 may lie lower.", "At a charge of +1, it has 1 N at 1.03 Å. At a charge of −1, it has 2 Ca at 2.20 to 2.24 Å and 3 Ba at 2.53 to 3.07 Å.", "These further numbers aren't settled. A state at a charge of 0 isn't counted, since a carrier might trap itself more deeply. If it is counted, then by r²SCAN's own states, at +1, 0 and −1, the metastable (+1/0) lies 0.44 eV below the conduction-band bottom. At a charge of 0 the search for a trapped electron found one that is bound by 0.54 eV, but only 14% of it lies on its leading atom. The distortion that traps the electron costs 0.64 eV, so that its light would peak at 1.45 eV.", "H₂ is taken as no richer than at 1000 K and 1 bar, and all else is at 0 K. With the Fermi level less than 0.63 eV above the valence-band top, or less than 0.25 eV below the conduction-band bottom, its energy is below zero, so it would form until it had pushed the Fermi level back."]}, "run_times": {"this_property": ["Our DFT code, r²SCAN single point (26 atoms, 24 k-points): 15 s on 4 vCPUs (AMD EPYC).", "Our DFT code, HSE06 single point with band energies (26 atoms, 30 k-points, bands at 2 k-points): 3.7 min on 16 vCPUs (AMD EPYC).", "Our DFT code, r²SCAN single point with band energies (26 atoms, 42 k-points, bands at 4 k-points): 9 s on 16 vCPUs (AMD EPYC).", "Our DFT code, r²SCAN DFPT Γ-point phonons, permittivity and Born charges with their ground state (26 atoms, 36 k-points, further k-points of its own for the field's response): 2.3 min on 16 vCPUs (AMD EPYC).", "pydefect, finite-size charge corrections, 17 runs: 2 to 4 s each on 4 vCPUs (Intel Xeon), summing to 41 s.", "Our DFT code, r²SCAN single point, 4 runs (1 k-point): from 65 s (78 atoms) to 2.3 min (79 atoms, spin-polarised) on 4 vCPUs (Intel Xeon), summing to 6.1 min.", "Its runs, timed or not, include those on the perfect crystal, and any on an element, but not those behind its hull of competing phases."]}}